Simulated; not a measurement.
{"material": "amorphous SiO₂/largely crystalline HfO₂ with an oxide layer of 50% Po and 50% Ti", "family": "dipole layers between amorphous silica and largely crystalline hafnia", "design": {"dopant": "Po", "codopant": "Ti", "share": 50}, "added_cations_1e14_per_cm2": {"Po": 3.63, "Ti": 3.63}, "method": "Learned potentials made this structure. NEP89 quenched the two films, and PET-MAD relaxed them, and then, with every mass set to 25 u, melted the middle of the stack at 5000 K, held it at 3200 K for 4.5 ps, cooled it to 1400 K in 9 ps and then to 100 K, and relaxed it. r²SCAN at 500 eV (PAW, Γ point, dipole correction) then relaxed it for up to 12 steps, towards 0.12 eV/Å. Atoms tagged 0 stayed where the potentials put them, and those tagged 2 moved as one body. The undoped stacks' and crystalline oxides' values were calculated beforehand in the DFT code, with the same PAW files. A threshold shift is the vacuum step of a blank, which is the same stack with a layer of HfO₂, less this stack's.", "check_against_measurements": "This method missed its check: for six elements, differences between mean shifts were 0.32 V off, where 0.25 was allowed and predicting no change gives 0.44. That supports a large change's direction, and not its size. The other quantities are unchecked. No measured shift was compared for Po. Measured with Ti alone, in other stacks: about +0.25 V for 1 nm of its oxide (Maeng et al., Applied Physics Letters 96, 082905, 2010).", "limits": "There is no silicon channel, gate metal or fixed charge, and the layer was put at the interface by hand. The potentials have no explicit long-range electrostatics. PET-MAD's energies favour large dipoles more than r²SCAN's do, so it probably exaggerates differences between layers. The slab's free faces can set its gap. The melt's height is fixed by an assumed volume for each oxide, which the added thickness mostly repeats.", "note": "This is one small glass. Its step scatters from glass to glass by 0.6 to 1.2 V, depending on the layer, so only the mean of many is a prediction. A state's shares are as the DFT code divides it among the atoms, and another division would give other shares.", "zero_of_the_shifts": "The blank only adds HfO₂ to HfO₂, which should shift nothing, yet its vacuum step lies 0.26 ± 0.05 V from that of the stack with no layer, for an unknown cause. So the zero of these shifts is unsure by about that much, and those from the blank were mostly more negative than the measured ones.", "threshold_shift_of_all_cells_V": {"mean": -0.823, "standard_error": 0.069, "cells": 125, "mean_from_the_stack_with_no_layer": -0.55}, "r2SCAN": {"vacuum_step_hafnia_less_silica_eV": 0.887, "slab_gap_eV": 1.521, "highest_filled_state_shares": {"O": 0.96, "Si": 0.0, "Hf": 0.04, "Po": 0.0, "Ti": 0.0}, "lowest_empty_state_shares": {"O": 0.29, "Si": 0.01, "Hf": 0.01, "Po": 0.08, "Ti": 0.61}, "threshold_shift_V": -2.748, "largest_force_left_eV_per_angstrom": 0.058, "dopants": {"Po": {"effective_coordination_number": 3.29, "oxygen_bond_angstrom": 2.046, "share_of_its_oxygens_on_Si": 0.43, "share_of_its_oxygens_on_Hf": 0.57}, "Ti": {"effective_coordination_number": 4.42, "oxygen_bond_angstrom": 1.895, "share_of_its_oxygens_on_Si": 0.33, "share_of_its_oxygens_on_Hf": 0.61}}, "Si_O_Si_bridges": 41, "oxygens_on_one_Si": 14, "O_O_bonds": 0}, "structure_from_the_learned_potentials": {"cell_angstrom": [10.5, 10.5, 29.0], "elements": "O O O O Si O Si O O O O O Si O O Si Si Si O Si Si O O O Si O Si O O Si O O O Si O O O O O Si Si O O Si O O O O O Si Si O O O O O O Si Si O Si O O O Si Si O O Si O O Si O Hf Hf O O O O O O O O O O O O Hf O O Hf Hf O O O Hf Hf O O Hf O Hf Hf O Hf Hf Hf Hf O O Hf O Hf O O O O O O O O O O Hf O O O O Hf Hf Hf Hf O O O O Hf O Hf O O Hf O O O Po Po O O Ti O O O O O O O O O O O O Ti Ti O Ti Po Po", "tags": "010011110010000101000110111100010010000011101100100010111111000110101101212112222211122112221222111211121121112222121111211121222112122222212111111111111111111111111111", "positions_angstrom": [[7.958, 3.794, 7.553], [6.346, 8.779, 9.931], [5.118, 6.359, 5.253], [9.864, 5.05, 6.002], [2.912, 9.678, 9.48], [0.78, 2.842, 9.666], [3.287, 4.786, 10.62], [5.432, 2.153, 14.993], [9.252, 0.925, 7.704], [0.346, 1.408, 5.571], [2.635, 6.146, 10.009], [6.62, 9.999, 7.567], [1.799, 3.466, 8.515], [5.679, 4.941, 7.342], [5.818, 0.955, 5.394], [1.785, 7.339, 10.67], [1.825, 1.175, 6.249], [0.409, 6.382, 15.312], [1.164, 7.209, 6.46], [4.845, 2.131, 5.944], [5.746, 4.946, 5.709], [6.422, 3.576, 9.639], [9.508, 5.574, 15.585], [1.703, 10.051, 6.254], [0.951, 1.366, 10.336], [1.337, 5.47, 14.306], [7.7, 6.553, 11.841], [7.357, 4.96, 11.72], [5.318, 7.782, 7.582], [0.31, 5.913, 7.034], [3.46, 8.271, 5.908], [5.734, 0.145, 11.706], [8.858, 8.914, 8.733], [5.643, 9.071, 8.516], [2.783, 8.618, 10.722], [2.117, 8.838, 8.333], [7.311, 4.863, 5.244], [4.976, 3.59, 5.192], [1.847, 2.175, 7.537], [2.095, 8.552, 6.734], [9.437, 7.513, 9.319], [4.044, 5.995, 15.759], [7.731, 0.486, 9.931], [9.296, 1.217, 6.075], [4.806, 4.933, 11.102], [3.153, 3.756, 9.367], [4.357, 10.012, 8.834], [9.771, 6.56, 8.059], [8.4, 6.893, 10.39], [6.4, 3.652, 8.025], [5.002, 7.804, 5.982], [8.697, 2.614, 5.499], [0.364, 7.783, 10.056], [8.28, 0.032, 5.525], [10.269, 0.322, 9.984], [7.979, 9.45, 12.076], [2.459, 4.442, 12.001], [8.987, 0.026, 9.012], [6.938, 9.952, 10.928], [8.657, 7.11, 13.056], [6.719, 10.214, 5.929], [3.318, 1.574, 5.671], [5.481, 2.404, 7.455], [3.97, 0.292, 13.62], [2.807, 9.901, 14.298], [8.514, 4.124, 6.056], [2.32, 0.612, 9.933], [6.064, 8.851, 5.305], [6.153, 3.983, 11.199], [10.475, 2.74, 14.739], [1.253, 4.799, 7.766], [1.184, 5.169, 12.716], [6.352, 2.507, 21.984], [0.359, 8.088, 18.292], [7.816, 2.504, 23.376], [7.747, 9.893, 19.537], [7.52, 2.346, 18.91], [1.099, 6.007, 21.987], [1.099, 9.511, 21.984], [1.102, 2.51, 21.993], [9.074, 9.52, 21.786], [3.863, 7.761, 23.743], [10.448, 4.29, 20.272], [1.886, 9.365, 13.085], [0.422, 1.976, 17.191], [6.669, 4.252, 23.806], [3.826, 9.521, 21.787], [0.098, 0.298, 16.124], [2.349, 4.136, 19.327], [3.861, 4.259, 23.753], [5.239, 7.755, 22.277], [7.821, 6.004, 23.375], [6.16, 7.588, 14.905], [1.424, 7.76, 23.796], [9.077, 2.508, 21.794], [5.233, 0.757, 22.276], [5.617, 4.083, 15.935], [5.25, 0.742, 19.972], [1.972, 0.453, 15.239], [10.483, 0.76, 22.278], [4.983, 3.078, 17.567], [9.406, 3.42, 16.351], [5.904, 9.458, 19.165], [6.674, 7.755, 23.802], [3.149, 5.758, 19.818], [5.662, 2.615, 19.35], [7.821, 9.508, 23.373], [3.225, 7.466, 17.003], [10.045, 4.204, 18.006], [9.321, 6.86, 17.858], [2.571, 6.007, 23.373], [6.348, 9.506, 21.987], [2.57, 2.508, 23.381], [9.109, 4.259, 23.75], [5.424, 7.69, 20.123], [1.417, 0.757, 23.805], [8.339, 8.625, 15.21], [1.655, 9.583, 17.317], [2.196, 7.3, 18.904], [6.707, 5.491, 16.964], [9.108, 0.756, 23.751], [7.787, 5.28, 19.578], [1.256, 6.79, 16.659], [6.151, 6.174, 18.956], [6.666, 0.757, 23.802], [9.741, 9.689, 17.616], [3.859, 0.76, 23.749], [1.42, 4.261, 23.808], [10.486, 7.76, 22.274], [0.864, 2.808, 19.076], [8.748, 0.766, 18.714], [10.485, 4.256, 22.282], [5.609, 4.869, 14.04], [9.076, 6.01, 21.79], [9.113, 7.761, 23.743], [3.828, 6.005, 21.79], [2.57, 9.512, 23.371], [3.826, 2.512, 21.795], [5.233, 4.253, 22.281], [5.158, 4.518, 20.066], [6.35, 6.003, 21.991], [7.866, 7.087, 16.468], [2.525, 1.449, 18.879], [10.305, 1.22, 19.855], [10.306, 7.432, 20.075], [9.786, 2.317, 12.934], [4.67, 6.609, 13.867], [7.467, 3.236, 15.86], [0.916, 1.583, 11.965], [7.302, 8.634, 13.764], [5.934, 2.726, 12.182], [10.361, 4.298, 12.405], [8.702, 1.243, 16.479], [6.752, 7.882, 17.914], [4.152, 9.108, 17.985], [1.256, 6.724, 12.117], [6.34, 7.348, 12.35], [4.266, 6.115, 18.186], [0.269, 7.928, 14.748], [3.373, 8.653, 15.21], [6.205, 0.306, 17.264], [9.972, 0.162, 14.057], [9.478, 5.685, 19.602], [6.839, 1.182, 15.879], [6.776, 0.122, 14.256], [5.486, 1.178, 13.227], [3.268, 0.431, 17.355], [10.388, 8.885, 12.987]]}, "structure_after_r2SCAN": {"cell_angstrom": [10.5, 10.5, 29.0], "elements": "O O O O Si O Si O O O O O Si O O Si Si Si O Si Si O O O Si O Si O O Si O O O Si O O O O O Si Si O O Si O O O O O Si Si O O O O O O Si Si O Si O O O Si Si O O Si O O Si O Hf Hf O O O O O O O O O O O O Hf O O Hf Hf O O O Hf Hf O O Hf O Hf Hf O Hf Hf Hf Hf O O Hf O Hf O O O O O O O O O O Hf O O O O Hf Hf Hf Hf O O O O Hf O Hf O O Hf O O O Po Po O O Ti O O O O O O O O O O O O Ti Ti O Ti Po Po", "tags": "010011110010000101000110111100010010000011101100100010111111000110101101212112222211122112221222111211121121112222121111211121222112122222212111111111111111111111111111", "positions_angstrom": [[7.958, 3.794, 7.553], [6.357, 8.803, 9.918], [5.118, 6.359, 5.253], [9.864, 5.05, 6.002], [2.916, 9.677, 9.484], [0.785, 2.842, 9.659], [3.285, 4.819, 10.567], [5.355, 2.256, 14.869], [9.252, 0.925, 7.704], [0.346, 1.408, 5.571], [2.602, 6.16, 9.946], [6.62, 9.999, 7.567], [1.799, 3.466, 8.515], [5.679, 4.941, 7.342], [5.818, 0.955, 5.394], [1.779, 7.349, 10.653], [1.825, 1.175, 6.249], [0.432, 6.371, 15.255], [1.164, 7.209, 6.46], [4.845, 2.131, 5.944], [5.746, 4.946, 5.709], [6.43, 3.608, 9.628], [9.56, 5.523, 15.471], [1.703, 10.051, 6.254], [0.953, 1.368, 10.341], [1.39, 5.465, 14.255], [7.666, 6.615, 11.823], [7.339, 5.017, 11.706], [5.318, 7.782, 7.582], [0.31, 5.913, 7.034], [3.46, 8.271, 5.908], [5.712, 0.201, 11.647], [8.858, 8.914, 8.733], [5.643, 9.071, 8.516], [2.802, 8.61, 10.712], [2.117, 8.838, 8.333], [7.311, 4.863, 5.244], [4.976, 3.59, 5.192], [1.847, 2.175, 7.537], [2.095, 8.552, 6.734], [9.435, 7.518, 9.317], [3.973, 6.166, 15.672], [7.722, 0.526, 9.884], [9.296, 1.217, 6.075], [4.803, 5.023, 11.014], [3.166, 3.763, 9.334], [4.357, 10.012, 8.834], [9.771, 6.56, 8.059], [8.391, 6.907, 10.367], [6.4, 3.652, 8.025], [5.002, 7.804, 5.982], [8.697, 2.614, 5.499], [0.358, 7.814, 10.05], [8.28, 0.032, 5.525], [10.266, 0.326, 9.986], [7.984, 9.526, 12.021], [2.468, 4.449, 11.937], [8.988, 0.027, 9.012], [6.919, 10.012, 10.892], [8.636, 7.156, 13.015], [6.719, 10.214, 5.929], [3.318, 1.574, 5.671], [5.481, 2.404, 7.455], [3.872, 0.409, 13.44], [2.752, 10.011, 14.18], [8.514, 4.124, 6.056], [2.315, 0.608, 9.927], [6.064, 8.851, 5.305], [6.134, 4.065, 11.17], [10.438, 2.696, 14.645], [1.253, 4.799, 7.766], [1.202, 5.171, 12.675], [6.308, 2.732, 21.827], [0.314, 8.22, 18.155], [7.773, 2.73, 23.22], [7.712, 10.052, 19.378], [7.496, 2.479, 18.705], [1.055, 6.233, 21.83], [1.056, 9.737, 21.827], [1.058, 2.736, 21.836], [9.031, 9.746, 21.629], [3.819, 7.986, 23.586], [10.49, 4.574, 20.111], [1.797, 9.406, 13.021], [0.386, 2.086, 17.081], [6.625, 4.478, 23.649], [3.782, 9.747, 21.63], [0.082, 0.434, 15.994], [2.336, 4.278, 19.096], [3.818, 4.484, 23.596], [5.195, 7.981, 22.12], [7.778, 6.23, 23.218], [6.092, 7.732, 14.817], [1.38, 7.985, 23.639], [9.034, 2.734, 21.637], [5.189, 0.983, 22.119], [5.57, 4.212, 15.85], [5.206, 0.96, 19.811], [1.953, 0.582, 15.121], [10.439, 0.986, 22.122], [4.95, 3.2, 17.461], [9.345, 3.516, 16.257], [5.859, 9.656, 19.086], [6.631, 7.981, 23.645], [3.064, 5.901, 19.696], [5.683, 2.814, 19.258], [7.778, 9.734, 23.216], [3.173, 7.667, 16.925], [9.923, 4.235, 17.922], [9.286, 6.985, 17.694], [2.528, 6.233, 23.216], [6.305, 9.732, 21.83], [2.526, 2.734, 23.224], [9.065, 4.485, 23.593], [5.407, 7.892, 19.991], [1.374, 0.983, 23.648], [8.319, 8.736, 15.066], [1.652, 9.636, 17.125], [2.137, 7.475, 18.811], [6.654, 5.636, 16.845], [9.065, 0.982, 23.594], [7.715, 5.422, 19.434], [1.262, 6.828, 16.584], [6.079, 6.351, 18.876], [6.622, 0.983, 23.645], [9.732, 9.846, 17.498], [3.816, 0.986, 23.592], [1.377, 4.487, 23.651], [10.443, 7.986, 22.117], [0.824, 2.969, 18.979], [8.749, 0.908, 18.594], [10.442, 4.482, 22.125], [5.504, 4.99, 13.94], [9.032, 6.236, 21.633], [9.07, 7.987, 23.586], [3.785, 6.231, 21.633], [2.527, 9.738, 23.214], [3.783, 2.738, 21.638], [5.19, 4.479, 22.124], [5.096, 4.725, 19.912], [6.306, 6.229, 21.834], [7.781, 7.24, 16.391], [2.42, 1.528, 18.771], [10.266, 1.385, 19.759], [10.214, 7.66, 19.925], [9.765, 2.381, 12.847], [4.597, 6.741, 13.831], [7.393, 3.35, 15.741], [0.903, 1.618, 11.958], [7.221, 8.776, 13.689], [5.913, 2.804, 12.13], [10.366, 4.318, 12.35], [8.643, 1.338, 16.349], [6.7, 8.061, 17.78], [4.111, 9.299, 17.899], [1.267, 6.722, 12.082], [6.32, 7.445, 12.284], [4.208, 6.33, 18.088], [0.234, 7.899, 14.674], [3.381, 8.787, 15.072], [6.105, 0.434, 17.124], [9.912, 0.165, 13.965], [9.391, 5.899, 19.544], [6.786, 1.316, 15.792], [6.71, 0.234, 14.159], [5.412, 1.283, 13.166], [3.217, 0.581, 17.266], [10.325, 8.894, 12.974]]}, "run_times": ["melt and quench of 2 cells with the learned potential PET-MAD, 64 runs (168 atoms): 2,137 to 4,847 s each on 4 vCPUs (AMD EPYC, Intel Xeon).", "r²SCAN relaxation, 127 runs (168 atoms): 443 to 2,405 s each on 16 vCPUs (AMD EPYC, Intel Xeon).", "HSE06 single point, 4 runs (168 atoms): 873 to 1,854 s each on 16 vCPUs (AMD EPYC, Intel Xeon)."]}